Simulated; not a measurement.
{"formula": "RbNbB2O6", "space_group": "Pmn2_1", "property": "band gap", "method": {"name": "HSE06, without phonons or spin–orbit coupling, but for the values that name the coupling", "program": "dft"}, "notes": ["Coordinates of k are in the reciprocal axes of the conventional cell."], "values": {"band_gap_eV": 4.84, "gap_type": "indirect", "valence_top_at": "zone-boundary point k = (0, 0.5, 0)", "conduction_bottom_at": "Γ", "least_direct_gap_eV": 5.09, "least_direct_gap_at": "Γ", "band_gap_with_spin_orbit_eV": 4.84}, "structure": {"cell": {"a": 7.482, "b": 3.971, "c": 9.471}, "sites": [["Rb", "2a", 0, 0.0467, 0], ["Nb", "2a", 0, 0.3229, 0.3962], ["B", "4b", 0.1652, 0.5172, 0.6837], ["O", "2a", 0, 0.5483, 0.7515], ["O", "2a", 0, 0.8714, 0.3972], ["O", "4b", 0.1811, 0.3862, 0.5525], ["O", "4b", 0.1906, 0.368, 0.2555]], "relaxed_in": "r²SCAN", "starting_structure": "a calculated one from the Materials Cloud three-dimensional crystals database, as copied in the data set Massive Atomic Diversity"}, "ground_state": {"method": "r²SCAN", "program": "dft", "energy_above_hull_meV_per_atom": 0, "band_gap_eV": 3.82, "magnetic_order": "none"}, "notes_on_the_results": {"notes": ["Spin–orbit coupling doesn't change the gap in r²SCAN on this structure, and so is taken not to change HSE06's."], "on_the_method": {"known_error": "In our tests on 35 oxides of early transition metals to which it gave over 4 eV, HSE06's gap was always wider than the measured one, mostly an edge of absorption, by 1.0 eV on average."}}, "run_times": {"this_property": ["HSE06 single point with band energies (20 atoms, 30 k-points, bands at 7 k-points): 46 s on 16 vCPUs (AMD EPYC).", "r²SCAN+SOC single point with band energies (20 atoms, 36 k-points, with a search for the band edges over many further k-points): 55 s on 16 vCPUs (AMD EPYC).", "Together these used 27 vCPU-minutes.", "Of these, the runs added for a study of the band edges with spin–orbit coupling (methods run: r²SCAN+SOC) used 15 vCPU-minutes.", "A calculation may also rest on runs that weren't added for it."]}}